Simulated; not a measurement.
{"formula": "BiMo2O7(O3)", "space_group": "P2_1/m", "property": "Bader charges", "method": {"name": "r²SCAN+rVV10, with Bader's analysis of the density", "program": "our DFT code", "known_error": "In our tests on over 100 crystals, our DFT code's and VASP's mean charges of an element differed by 0.01 e in the median, and by about 0.3 e at most, in perchlorates, where our DFT code's match a calculation with all the electrons."}, "notes": ["Sites are numbered by element in the order of the structure's list, and are given only where an element's atoms differ by 0.05 e or more.", "A Bader charge is not an oxidation state: in a salt it's usually smaller, and in an alloy it also counts how the atoms share the space.", "Our own script averages the atoms' charges, and gives any maximum of the density on a bond between two like atoms of a non-metal or metalloid to those atoms.", "The values leave out spin–orbit coupling.", "The remaining notes are on the crystal's structure and ground state.", "r²SCAN+rVV10 can choose the wrong magnetic order, or give one to a crystal that really has none."], "caution": "The crystal's structure or ground state is in some doubt; see the notes after the results.", "values": {"mean_charges_e": {"Bi": 2.15, "Mo": 2.77, "O": -0.77}, "charges_of_unlike_sites_e": {"O1": -1.14, "O2": 0.07, "O3": -0.39, "O4": -0.93, "O5": -1.11, "O6": -0.88}, "mean_basin_volumes_Å3": {"Bi": 17.1, "Mo": 10.1, "O": 14.5}}, "structure": {"cell": {"a": 5.701, "b": 11.502, "c": 6.155, "beta": 115.14}, "sites": [["Bi", "2e", 0.2461, 0.25, 0.1433], ["Mo", "4f", 0.4087, 0.596, 0.2952], ["O", "2e", 0.5148, 0.25, 0.5536], ["O", "2e", 0.9468, 0.25, 0.4288], ["O", "4f", 0.0144, 0.154, 0.3453], ["O", "4f", 0.079, 0.6168, 0.1369], ["O", "4f", 0.4479, 0.0662, 0.3382], ["O", "4f", 0.4498, 0.1243, 0.8942]], "relaxed_in": "r²SCAN+rVV10", "starting_structure": "a calculated one from the Alexandria database"}, "ground_state": {"method": "r²SCAN+rVV10", "program": "our DFT code", "energy_above_hull_meV_per_atom": 133, "magnetic_order": "ferromagnetic", "kind_of_order_is_decided_in_this_method": false}, "notes_on_the_results": {"notes": ["The remaining notes are on the crystal's structure and ground state.", "The magnetic order is undecided, since the lowest states are too close to rank with confidence.", "Where a spin is spread over several atoms, as here, the gap in r²SCAN+rVV10 was typically about half of HSE06's in our tests."]}, "run_times": {"this_property": ["Our DFT code, r²SCAN+rVV10 single point with Bader charges (26 atoms, 126 k-points, spin-polarised): 49 s on 16 vCPUs (AMD EPYC)."]}}